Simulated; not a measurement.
{"formula": "Ba2Bi3", "space_group": "Immm", "property": "barrier to an atom's migration", "of": {"atom": "Bi", "mechanism": "vacancy", "path": "the easiest that leads in all three directions"}, "method": {"name": "r²SCAN+rVV10 in a supercell, on paths from nudged elastic bands in the learned potential PET-MAD", "program": "The DFT code, with UPET 0.3.1 and ASE 3.30 for the paths", "known_error": ""}, "notes": ["The barrier is the least energy, above the lowest form of one isolated vacancy, at which the hops that were found join into one network in three directions. The energy to make the vacancy, its binding to other defects, and zero-point motion are left out.", "The supercell has 60 atoms and repeats every 12.9 Å, with the crystal's lattice held. The vacancy is neutral, since the crystal is a metal.", "The potential's own figures come from structures that the learned potential PET-MAD relaxed and DFT didn't. The potential was trained on r²SCAN.", "An element's sites are numbered in the order in which the structure lists them.", "The search follows a limited number of forms and hops, and can miss a lower path.", "Fixed settings of the search for hops, unless a run says otherwise: BFGS relaxes the defect's forms to 0.015 eV/Å or for 150 steps, whichever comes first. Each hop is first relaxed halfway along, in up to 5 of the roomiest ways past the atoms in between. Only hops that may bear on a barrier, and a few more, get a band, by one of those ways. Another way gets one only if its middle lies below that band's top, so a lower way can be missed. A band starts with 5 to 9 images between its ends, and has springs of 1 eV/Å² and the improved tangent. FIRE moves it to 0.3 eV/Å or for 25 steps, and then, with its top image climbing and looser limits for the others, to 0.04 eV/Å or for 80 steps. A band that passes a resting place is split there. A top image that hasn't settled is then moved on its own, by BFGS. A hop is given up if its ends relax to other places, if over 0.12 eV/Å is left on its top image, or if an atom jumps over 2.2 Å between images. In a larger cell BFGS relaxes each form and saddle to 0.01 eV/Å or for 110 steps, with a saddle kept from moving along its unstable mode, or along its band if none is found. It counts as lost there if its fastest atom's distance to one of its 4 nearest neighbours changes by over 0.3 Å. Any band still running 120 minutes into the search is stopped, and so is any relaxation at 180 minutes.", "Fixed settings of the denser bands in PET-MAD: up to 12 hops that still have no saddle, and may decide the easiest path or the barrier that was asked for, get such bands from two starts, and keep the lower. Those have 7 to 35 images between their ends, whatever number the run has set, and springs of 5 eV/Å². FIRE moves them whole for up to 250 steps, and only then do their top images climb, by BFGS. They are given up 220 minutes into the search, and in this potential the search's other two limits on time are 180 minutes longer than usual.", "Fixed settings of DFT's correction of a hop: it takes up to 10 quasi-Newton steps, which start from the potential's force constants and move no atom over 0.2 Å. They end once the next is predicted to change the energy by under 0.02 eV, or 0.06 after the last that is allowed, and that change is added. A saddle whose first forces reach 0.15 eV/Å (rms) is also tested by a step off it, if any step is left.", "The values leave out spin–orbit coupling."], "caution": "Some of these results are doubtful; see the notes after them.", "structure": {"cell": {"a": 4.79, "b": 7.908, "c": 10.165}, "sites": [["Ba", "4i", 0, 0, 0.2766], ["Bi", "2b", 0, 0.5, 0.5], ["Bi", "4g", 0, 0.2955, 0]], "relaxed_in": "r²SCAN+rVV10", "starting_structure": "a measured one from the Crystallography Open Database"}, "values": {"barrier_in_all_three_directions_eV": 1.91, "hops_calculated_in_DFT": [{"between": "Bi1 and Bi2", "length_Å": 5.33, "direction": "in the bc plane", "saddle_above_the_lowest_form_eV": 1.91}, {"between": "Bi2 and Bi2", "length_Å": 5.66, "saddle_above_the_lowest_form_eV": 2.11}], "neighbours_of_the_moving_atom": {"at_the_limiting_saddle": "2 Bi at 3.04 Å and 3 Ba at 3.24 to 3.54 Å", "nearest_other_atom_there": "Bi at 4.07 Å", "nearest_Bi_when_it_is_on_its_lattice_site": "3 at 3.23 to 3.35 Å"}, "by_the_learned_potential_alone": {"barrier_in_all_three_directions_without_size_correction_eV": 2.19, "energies_along_the_limiting_hop_without_size_correction_eV": [0.0, 0.39, 1.66, 2.19, 2.17, 2.03, 1.68, 1.2, 0.59, 0.32, 0.19], "limiting_hop_bows_by_Å": 0.9}}, "ground_state": {"method": "r²SCAN+rVV10", "program": "dft", "energy_above_hull_meV_per_atom": 0, "magnetic_order": "none"}, "notes_on_the_results": {"notes": ["As the potential relaxes it in this supercell, without DFT, the vacancy is lowest at Bi1. It is 0.19 eV higher at Bi2.", "For the vacancy, DFT's energy is that of a structure which the potential relaxed and DFT didn't, since DFT's forces on it were already small. The path also needs 1 other kind of hop, with a lower saddle, which this calculation left to the potential. Only hops between Bi's own sites were tried, though in an alloy a path through another element's may be lower.", "The barrier isn't corrected for the strain between the defect and its periodic copies, which is often worth 0.1 eV. The potential's correction, from a cell of 240 atoms (21.4 Å), wasn't applied, since not every form and saddle could be followed into that cell.", "On the potential's vacancy and saddle, r²SCAN+rVV10 found forces of 0.06 eV/Å (rms). Relaxing the saddle in r²SCAN+rVV10 moved atoms by up to 0.11 Å. That took 1 step for the saddle.", "Of 8 candidate hops, the potential has a finished band for 7. With no correction for the cell's size, it has the limiting hop's top at 2.19 eV. The lowest hops that this calculation left to the potential are one from Bi1 to Bi2, of 3.35 Å in the ab plane, with its top at 0.34 eV; one from Bi2 to Bi2, of 3.23 Å along b, at 0.78 eV; one from Bi2 to Bi2, of 4.79 Å along a, at 0.93 eV. Those with no finished band include one from Bi2 to Bi2, of 5.78 Å in the ab plane, whose roughly relaxed middle lies at 3.96 eV.", "The easiest path, which crosses the crystal along a, takes 0.37 eV, by a calculation that rests partly on structures which only the potential relaxed.", "In the supercell the potential has 0.34 eV for the saddle that limits its own easiest path, and on the same structures, with no atom moved, a second potential, PET-OMat, has 0.33 eV.", "The remaining notes are on the crystal's structure and ground state.", "Learned potentials relaxed some other structures of this formula and put them higher, and DFT didn't calculate them, so one may still be lower."]}, "run_times": {"this_property": ["The learned potential PET-MAD, relaxations and nudged elastic bands for a vacancy's hops, then single points of the smaller cell in PET-OMat (59 atoms, at least 7 paths, minima and saddles relaxed again with 239 atoms): 11 min on 16 vCPUs (AMD EPYC).", "The learned potential PET-MAD, finite-difference Hessian to precondition DFT's steps, 3 runs (59 atoms): 32 to 45 s each on 4 vCPUs (AMD EPYC), summing to 2.0 min.", "r²SCAN+rVV10 single point, 5 runs (59 atoms, 36 k-points): 54 s to 3.1 min each on 16 vCPUs (AMD EPYC), summing to 12 min.", "Together these used 6.3 vCPU-hours."]}}